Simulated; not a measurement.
{"formula": "Ca3Pd", "space_group": "Pnma", "property": "Raman spectrum", "method": {"name": "harmonic modes at Γ, from force constants by perturbation theory in r²SCAN", "program": "The DFT code, with our own scripts for the modes and their symmetries", "known_error": "In our tests on 8 metals, half of 23 measured Raman lines were met within 2.1%, but three were 13 to 15% off."}, "notes": ["The lines' areas aren't calculated.", "The k-points can move a metal's low modes far: in our tests a denser mesh raised one by half in one metal, and made a large imaginary one real in another."], "caution": "Some of these results are doubtful; see the notes after them.", "structure": {"cell": {"a": 7.716, "b": 9.801, "c": 6.662}, "sites": [["Ca", "4c", 0.0426, 0.25, 0.1456], ["Ca", "8d", 0.1698, 0.0676, 0.6654], ["Pd", "4c", 0.3775, 0.25, 0.9532]], "relaxed_in": "r²SCAN", "starting_structure": "a calculated one from the Materials Project"}, "values": {"lines_allowed_by_symmetry": 24, "strongest_line_cm-1": null, "strongest_line_percent_of_area": null, "strongest_line_efficiency_1e-9_per_cm_per_sr": null, "total_efficiency_1e-9_per_cm_per_sr": null, "lines": [{"frequency_cm-1": 43, "symmetry": "B1g", "kinetic_energy_and_motion": "Pd 83%, Ca 17%"}, {"frequency_cm-1": 53, "symmetry": "B3g", "kinetic_energy_and_motion": "Pd 89%"}, {"frequency_cm-1": 57, "symmetry": "B2g", "kinetic_energy_and_motion": "Pd 89%"}, {"frequency_cm-1": 69, "symmetry": "Ag", "kinetic_energy_and_motion": "Pd 78%, Ca 22%"}, {"frequency_cm-1": 75, "symmetry": "Ag", "kinetic_energy_and_motion": "Pd 96%"}, {"frequency_cm-1": 80, "symmetry": "B1g", "kinetic_energy_and_motion": "Ca 99%"}, {"frequency_cm-1": 86, "symmetry": "B2g", "kinetic_energy_and_motion": "Ca 55%, Pd 45%"}, {"frequency_cm-1": 94, "symmetry": "B3g", "kinetic_energy_and_motion": "Ca 93%"}, {"frequency_cm-1": 95, "symmetry": "Ag", "kinetic_energy_and_motion": "Ca 95%"}, {"frequency_cm-1": 107, "symmetry": "B2g", "kinetic_energy_and_motion": "Pd 53%, Ca 47%"}, {"frequency_cm-1": 112, "symmetry": "B1g", "kinetic_energy_and_motion": "Ca 87%"}, {"frequency_cm-1": 114, "symmetry": "Ag", "kinetic_energy_and_motion": "Ca 92%"}, {"frequency_cm-1": 117, "symmetry": "B3g", "kinetic_energy_and_motion": "Ca 97%"}, {"frequency_cm-1": 142, "symmetry": "Ag", "kinetic_energy_and_motion": "Ca 100%"}, {"frequency_cm-1": 142, "symmetry": "B2g", "kinetic_energy_and_motion": "Ca 97%"}, {"frequency_cm-1": 149, "symmetry": "B1g", "kinetic_energy_and_motion": "Ca 99%"}, {"frequency_cm-1": 151, "symmetry": "B1g", "kinetic_energy_and_motion": "Ca 97%"}, {"frequency_cm-1": 156, "symmetry": "B2g", "kinetic_energy_and_motion": "Ca 95%"}, {"frequency_cm-1": 159, "symmetry": "B3g", "kinetic_energy_and_motion": "Ca 100%"}, {"frequency_cm-1": 168, "symmetry": "Ag", "kinetic_energy_and_motion": "Ca 88%"}, {"frequency_cm-1": 177, "symmetry": "B3g", "kinetic_energy_and_motion": "Ca 100%"}, {"frequency_cm-1": 183, "symmetry": "Ag", "kinetic_energy_and_motion": "Ca 99%"}, {"frequency_cm-1": 184, "symmetry": "B2g", "kinetic_energy_and_motion": "Ca 96%"}, {"frequency_cm-1": 209, "symmetry": "B2g", "kinetic_energy_and_motion": "Ca 100%"}], "optical_modes_by_where_symmetry_allows_them": {"Raman": "7Ag + 5B1g + 7B2g + 5B3g", "infrared": "6B1u + 4B2u + 6B3u", "neither Raman nor infrared": "5Au"}}, "ground_state": {"method": "r²SCAN", "program": "dft", "energy_above_hull_meV_per_atom": 0, "magnetic_order": "none"}, "notes_on_the_results": {"notes": ["In r²SCAN the crystal has no gap, so any laser would be in resonance.", "A separate calculation of its harmonic spectrum, by frozen waves, found no imaginary mode at its own wavevectors."]}, "run_times": {"this_property": ["r²SCAN DFPT Γ-point phonons with their ground state (16 atoms, 180 k-points): 29 min on 16 vCPUs (AMD EPYC)."]}}